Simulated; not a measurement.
{"step": "C2H2* → CHC* + H*", "face": "IrSi(011)", "about": "Part of a network of reactions for the thermal atomic layer deposition of IrSi on itself. The slab was cut from the crystal at rev-vdW-DF2's lattice (a = 5.556, b = 3.295, c = 6.265 Å), and is 7.4 Å thick, with its lowest 50% of atoms held and Si outermost. In rev-vdW-DF2 it had the lowest surface energy, by only 1 to 3%, of 38 endings of 9 low-index faces that aren't polar, each in its smallest cell, at chemical potentials midway between those of the film's equilibria with its two neighbouring solids. In rev-vdW-DF2's tests of this slab with Cl, CO and an adatom, a finer k-mesh than the energies' moved an energy of adsorption by up to 0.03 eV (1.6%), and more held layers by 0.07 eV (4.1%), where the percentages are of those energies' mean size.", "method": "Plane-wave PAW DFT in our DFT code. rev-vdW-DF2 made the structures and vibrations, from starts that learned potentials proposed, and r²SCAN+rVV10, optB88-vdW and RPBE are single points on those structures. optB88-vdW is close kin to rev-vdW-DF2, so their agreement shows little, and RPBE has no dispersion, so it binds large fragments too weakly. A star marks what is adsorbed. Each fragment is alone in its cell on a clean face, where a film that grows is crowded and rough. Energies are electronic, with no zero-point energy unless they say so. The slab is Ir48Si48, with its lowest 48 atoms held, in a cell of 1.57 nm² by 22.5 Å, with a dipole correction. Its k-mesh is 2×2 shifted for structures and 2×2 shifted for energies, which are extrapolated from a Gaussian smearing of 0.2 eV. Each energy had a search for lower electronic states. rev-vdW-DF2's also tested for a magnet, and the other methods have spin only where it found one. Wavenumbers are with the slab held still, so by the reduced mass the stretch of a bond to one of its atoms is too low, by up to about half where that atom is much the lighter. Reactants and products are each at their lowest found, and apart, from runs that aren't among those timed here. Free molecules and solids were relaxed in rev-vdW-DF2 too, in cells and meshes of their own, and each method has one cutoff for them and the slab. Atoms count as bonded within 1.22 times the sum of their covalent radii plus 0.1 Å, and hollows of different stacking aren't told apart.", "search": "The learned potential PET-MAD began 18 scans and 40 guesses with the bonds half made, and refined the lowest, which it also tried at 24 other places. Another learned potential climbed from 32 copies of the lowest tops. DFT tried 4 of the lowest paths, and a lower one may exist. Moves between sites and conformers are taken to be faster than the step. One calculator jumped between all these structures, which is the likely cause of any warning on its trajectory's energy.", "known_errors": ["Against 15 barriers of small molecules on Ru, Rh, Ir and NiAl, derived from measurements (three are those of functionals that match molecular beams, one of them RPBE), the mean absolute error was 0.41 eV (46% of the mean size) in rev-vdW-DF2, 0.50 (55%) in r²SCAN+rVV10, 0.35 (39%) in optB88-vdW and 0.16 (18%) in RPBE. On average rev-vdW-DF2 put the 7 from the gas 0.56 eV (77%) too low, the 5 splittings on the surface 0.29 eV (31%) too low and the 3 recombinations 0.28 eV (22%) too high. In rev-vdW-DF2, 29 differences between them of over 0.2 eV (0.87 on average) were 58% off, and 86% had the right sign. So rev-vdW-DF2 missed our pass mark (0.2 eV and 25%, with differences under 50% off and 85% right in sign). RPBE met it. Trends between faces are barely tested. No measured case had a halogen, a precursor or a large ligand, or was on Mo or a silicide.", "A random 162 steps were searched again on PET-MAD alone, about three times as hard and from another seed. In rev-vdW-DF2 its top was over 0.1 eV lower (about 14% of a typical barrier) in 24, and that much higher in 11. Only 10 of the lower ones were converged saddles that lead to the products, and those were at most 0.5 eV lower.", "As a test of the program alone, VASP made r²SCAN+rVV10 single points on the same structures for 1099 steps of smaller fragments without spin. Its barriers differed from our DFT code's by a mean 0.004 eV (0.6% of their mean size), and by at most 0.03."], "outcome": "The top is a saddle that was converged on DFT's forces, with a negative curvature along its mode. DFT relaxations from its two sides gave the structures before and after it. Those could stop at 0.05 eV/Å, so either may be a shelf and no true minimum.", "top_above_the_reactants_eV": {"rev-vdW-DF2": 1.27, "r²SCAN+rVV10": 1.47, "optB88-vdW": 1.28, "RPBE": 1.23, "range": "0.24 eV, 18% of their mean size (0.20 eV without RPBE)"}, "top_above_the_free_molecule_eV": {"rev-vdW-DF2": -0.97, "r²SCAN+rVV10": -1.13, "optB88-vdW": -0.83, "RPBE": -0.34, "range": "0.79 eV, 97% of their mean size (0.30 eV without RPBE)", "signs": "agree"}, "reaction_energy_eV": {"rev-vdW-DF2": 0.57, "r²SCAN+rVV10": 0.43, "optB88-vdW": 0.71, "RPBE": 0.63, "range": "0.28 eV, 48% of their mean size (0.28 eV without RPBE)", "signs": "agree"}, "rates": {"about": "By transition-state theory, at kT/h over the highest in free energy of the top and the two sides, with no tunnelling, diffusion or count of equivalent paths. Where two fragments meet, a constant is per site, and is to be multiplied by both coverages. The adsorbate's atoms vibrate harmonically on a rigid slab, with imaginary modes and those under 50 cm⁻¹ raised to that, which understates the entropy of what is loosely bound.", "°C": [200, 300, 400], "forward": {"rev-vdW-DF2_zero_point_change_to_the_top_eV": -0.17, "rev-vdW-DF2_prefactor_over_the_top_at_300_°C_per_s": "2.0e+13", "log10_rate_constant_per_s": {"rev-vdW-DF2": [1.5, 3.6, 5.2], "r²SCAN+rVV10": [-0.6, 1.9, 3.7], "optB88-vdW": [1.4, 3.6, 5.1], "RPBE": [1.9, 4.0, 5.4], "range": [2.5, 2.1, 1.7], "range_without_RPBE": [2.1, 1.7, 1.5]}}, "backward": {"rev-vdW-DF2_zero_point_change_to_the_top_eV": -0.06, "rev-vdW-DF2_prefactor_over_the_top_at_300_°C_per_s": "1.3e+13", "log10_rate_constant_per_s": {"rev-vdW-DF2": [6.2, 7.4, 8.3], "r²SCAN+rVV10": [2.6, 4.5, 5.8], "optB88-vdW": [7.6, 8.6, 9.3], "RPBE": [7.2, 8.3, 9.0], "range": [5.0, 4.1, 3.5], "range_without_RPBE": [5.0, 4.1, 3.5]}}, "from_the_gas": {"about": "Of an ideal gas that is trapped at every collision, and then either leaves or takes this step, on 15 sites a nm².", "collisions_per_site_and_s_at_10_Pa": [16000.0, 14000.0, 13000.0], "log10_chance_per_collision": {"rev-vdW-DF2": [0.0, 0.0, 0.0], "r²SCAN+rVV10": [0.0, 0.0, 0.0], "optB88-vdW": [0.0, 0.0, 0.0], "RPBE": [-0.1, -0.4, -0.8], "range": [0.1, 0.4, 0.8], "range_without_RPBE": [0.0, 0.0, 0.0]}}}, "in_rev-vdW-DF2": {"apart": {"C2H2*": "C to 1 Ir and 1 Si (×2)", "CHC*": "C to 2 Ir and 1 Si; C to 1 Ir and 1 Si", "H*": "H to 1 Ir"}, "along_the_path": {"before": {"eV_against_the_top_on_the_structures_mesh": -0.97, "parting_C1–H2_Å": 1.1, "bonded": "C to 1 Ir and 1 Si; C to 1 Si"}, "top": {"eV_against_the_top_on_the_structures_mesh": 0.0, "parting_C1–H2_Å": 1.62, "bonded": "C to 2 Ir and 1 Si; H to 1 Ir; C to 1 Si"}, "after": {"eV_against_the_top_on_the_structures_mesh": -0.33, "parting_C1–H2_Å": 2.47, "bonded": "C to 2 Ir and 1 Si; H to 1 Ir; C to 1 Si"}}, "at_the_top": {"bonds_to_the_slab_Å": {"C1–Ir(s)": [2.07, 2.09], "C1–Si(s)": [2.35], "H2–Ir(s)": [1.67], "C3–Si(s)": [1.87]}, "own_bonds_Å": {"C1–C3": 1.35, "C3–H4": 1.09}, "bader_charge_e": -0.94, "bader_charges_e": {"C1": -0.35, "H2": 0.01, "C3": -0.67, "H4": 0.07}, "work_function_eV": {"clean": 4.95, "with_it": 4.86}, "d_band_centre_of_the_bonded_atoms_when_clean_eV": -2.11, "largest_move_of_a_slab_atom_Å": 0.46, "wavenumbers_cm-1": "746i 215 339 390 419 493 625 709 1042 1426 1878 3077", "structure_Å": "C1 0.00 0.00 0.85; H2 -1.03 1.09 1.48; C3 0.12 -1.09 1.63; H4 -0.49 -1.37 2.49; Ir(s) 1.11 0.22 -0.88; Ir(s) -1.35 1.25 -0.14; Si(s) 0.92 -2.08 0.25"}}, "notes": ["No barrier was sought between the gas and its adsorbed state."], "run_times": ["a search for a fragment's poses with the learned potential PET-MAD (100 atoms): 141 s on 16 vCPUs (AMD EPYC).", "a search for a step's saddles with the learned potential PET-MAD (100 atoms): 306 s on 16 vCPUs (AMD EPYC).", "rev-vdW-DF2 search for a saddle and its ends in our DFT code, with the learned potential PET-MAD choosing the steps, 2 runs (100 atoms): 458 to 672 s each on 16 vCPUs (AMD EPYC).", "rev-vdW-DF2 relaxation of a slab in our DFT code (96 atoms): 55 s on 16 vCPUs (AMD EPYC).", "rev-vdW-DF2 single point on a slab in our DFT code, with a search for lower electronic states, 3 runs (96 to 100 atoms): 24 to 505 s each on 16 vCPUs (AMD EPYC, Intel Xeon).", "r²SCAN+rVV10 single point on a slab in our DFT code, with a search for lower electronic states, 2 runs (96 to 100 atoms): 126 to 285 s each on 16 vCPUs (AMD EPYC, Intel Xeon).", "optB88-vdW single point on a slab in our DFT code, with a search for lower electronic states, 2 runs (96 to 100 atoms): 24 to 39 s each on 16 vCPUs (AMD EPYC).", "RPBE single point on a slab in our DFT code, with a search for lower electronic states, 2 runs (96 to 100 atoms): 22 to 27 s each on 16 vCPUs (AMD EPYC).", "searches for saddles and their ends with a learned potential, and not DFT (100 atoms): 34 s on one shared H100.", "rev-vdW-DF2 force constants of an adsorbate by finite differences in our DFT code (100 atoms): 356 s on 16 vCPUs (AMD EPYC)."]}